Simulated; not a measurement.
{"formula": "MnScCr2Se6", "space_group": "R3", "property": "relaxed structure and formation energy", "method": {"name": "r²SCAN", "program": "dft", "known_error": "On magnetic metals in our tests, it missed measured formation enthalpies by 0.08 eV per atom and volumes by 2% on average. Its competing phases and elements may have used any of our builds. Put on one zero, their energies agreed within 0.13 meV per atom in nine of ten, but about one magnetic run in fifty ended in another state."}, "notes": ["A learned potential took the relaxation's first steps, and DFT finished it. No distortion of lower symmetry was looked for, except any that an order of spins or orbitals brings, so the crystal may be unstable against one.", "The hull is built from a list of measured and predicted phases of these elements, in the same method. Most of those were relaxed by a learned potential and then loosely by DFT, which in a few left the potential's cell as it was.", "In our tests the cohesive energies of 22 transition metals missed by 0.4 eV per atom on average, and a compound carries its elements' errors in proportion.", "The states at the Fermi level are averaged over about 0.1 eV.", "A label such as Cr1 counts that element's sites, in the structure's order.", "Our list of phases has no other structure of this formula, so none was compared.", "Without a U, r²SCAN can turn an insulating sulfide or selenide with moments into a metal, as r²SCAN did GaV₄S₈ in our tests, though most such metals had no gap in HSE06 either.", "r²SCAN can give a metal moments that are too large, or that the real one lacks, and can choose the wrong order."], "caution": "Some of these results are doubtful; see the notes after them.", "structure": {"cell": {"a": 6.483, "c": 17.591}, "sites": [["Mn", "3a", 0, 0, 0], ["Sc", "3a", 0, 0, 0.4991], ["Cr", "3a", 0, 0, 0.1868], ["Cr", "3a", 0, 0, 0.6845], ["Se", "9b", 0.0175, 0.3446, 0.2624], ["Se", "9b", 0.0333, 0.6841, 0.7594]], "relaxed_in": "r²SCAN", "before_relaxation": {"source": "a calculated one from the Alexandria database", "space_group": "R3", "cell": {"a": 6.484, "c": 17.589}, "sites": [["Mn", "3a", 0, 0, 0], ["Sc", "3a", 0, 0, 0.499], ["Cr", "3a", 0, 0, 0.1853], ["Cr", "3a", 0, 0, 0.6821], ["Se", "9b", 0.0129, 0.3424, 0.2614], ["Se", "9b", 0.0336, 0.685, 0.7575]]}}, "values": {"formation_energy_eV_per_atom": -1.023, "energy_above_hull_meV_per_atom": 100, "cohesive_energy_eV_per_atom": 3.96, "band_gap_eV": 0.0, "states_at_fermi_level_per_eV_per_atom": 0.37, "unenhanced_sommerfeld_coefficient_mJ_per_K2_per_mol_of_atoms": 0.87, "density_g_per_cm3": 5.27, "volume_Å3_per_atom": 21.35, "magnetic_order": "ferromagnetic", "kind_of_order_is_decided_in_this_method": true, "net_moment_μB_per_formula_unit": 10.0, "dimensions_of_bonding": 3, "is_polar": true, "nearest_neighbours_Å": {"Cr–Se": 2.53, "Mn–Se": 2.56, "Sc–Se": 2.66}, "neighbours": {"Mn": "6 Se (3 at 2.56 and 3 at 2.58 Å) [MnSe₆ octahedron, angles 84 to 98°]", "Sc": "6 Se (3 at 2.66 and 3 at 2.68 Å) and 1 Cr at 3.26 Å [ScSe₆ octahedron, angles 84 to 99°]", "Cr1": "6 Se (3 at 2.55 and 3 at 2.60 Å) [CrSe₆ octahedron, angles 84 to 95°]", "Cr2": "6 Se (3 at 2.53 and 3 at 2.59 Å) and 1 Sc at 3.26 Å [CrSe₆ octahedron, angles 86 to 95°]", "Se1": "2 Cr at 2.55 and 2.59 Å, 1 Mn at 2.56 Å and 1 Sc at 2.68 Å", "Se2": "2 Cr at 2.53 and 2.60 Å, 1 Mn at 2.58 Å and 1 Sc at 2.66 Å"}, "shortest_distances_of_other_pairs_Å": {"Mn–Cr": 3.29}, "lowest_mixture_of_other_formulas": [{"formula": "MnCr2Se4", "space_group": "Fd-3m", "share_of_atoms": 0.7, "formation_energy_eV_per_atom": -0.9, "structure_is_by_analogy": true}, {"formula": "Sc2Se3", "space_group": "Fddd", "share_of_atoms": 0.25, "formation_energy_eV_per_atom": -1.97, "structure_is_from": "the Materials Project"}, {"formula": "Se", "share_of_atoms": 0.05}], "energy_above_that_mixture_meV_per_atom": 100}, "notes_on_the_results": {"notes": ["Through its 6 Se, Mn shares a face with 1 Cr, edges with 3 Cr, and corners with 6 Sc and 3 Cr. Through its 6 Se, Sc shares a face with 1 Cr, edges with 3 Cr, and corners with 6 Mn and 3 Cr. Through its 6 Se, Cr1 shares a face with 1 Mn, edges with 3 Sc, and corners with 3 Mn and 6 Cr (Cr–Se–Cr 134 to 137°). Through its 6 Se, Cr2 shares a face with 1 Sc, edges with 3 Mn, and corners with 3 Sc and 6 Cr (Cr–Se–Cr 134 to 137°).", "The formation energy is relative to antiferromagnetic δ-Mn (lower in r²SCAN than its usual form), hcp Sc (ferromagnetic in r²SCAN, unlike the real metal; the moments lower that metal by about 40 meV per Sc atom), antiferromagnetic bcc Cr and trigonal Se.", "The Mn ions lie on a symmetry axis and, by a rough count from the net moment, may have their d level partly filled, and no run started from a Jahn–Teller distortion that alternates from ion to ion. So r²SCAN could have missed a gap that needs such a distortion, or an order of the orbitals or charges."]}, "run_times": {"relaxation_and_ground_state": ["The learned potential PET-OMat, first guess at the structure, which DFT may not use (10 atoms): 22 s on 4 vCPUs (AMD EPYC).", "r²SCAN single point (10 atoms, 4×4×4 k-mesh, spin-polarised): 16 s on 4 vCPUs (AMD EPYC).", "r²SCAN single point, 21 runs (spin-polarised): from 11 s (10 atoms, 6×6×6 k-mesh, light settings) to 2.2 min (20 atoms, 224 k-points) on 16 vCPUs (AMD EPYC), summing to 14 min.", "r²SCAN relaxation, 3 runs (spin-polarised): from 27 s (10 atoms, 6×6×6 k-mesh, 5 steps) to 1.8 min (20 atoms, 108 k-points, 7 steps) on 16 vCPUs (AMD EPYC), summing to 3.7 min.", "r²SCAN single point with band energies, 2 runs (10 atoms, 432 k-points, spin-polarised): 26 s (bands at 18 k-points) and 43 s (bands at 172 k-points) on 16 vCPUs (AMD EPYC).", "Together these used 5.1 vCPU-hours."]}}